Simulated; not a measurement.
{"formula": "Ag2SiAs2", "space_group": "I-42d", "property": "spin–orbit splittings at the band edges", "method": {"name": "r²SCAN with spin–orbit coupling", "program": "dft", "known_error": "In our tests on 11 semiconductors with no atom heavier than tellurium, r²SCAN's split-off energies were typically 5% under the measured ones (in Carrier and Wei, arXiv:cond-mat/0403409), while its gaps are usually too narrow, and its spin splittings have had only one test against measurement (Sakano et al., arXiv:1205.3005)."}, "notes": ["The bands, and so the gap, were made self-consistent with spin–orbit coupling, with no atom moved.", "Coordinates of k are in the reciprocal axes of the conventional cell."], "caution": "The crystal's structure or ground state is in some doubt; see the notes after the results.", "values": {"r²SCAN_gap_without_the_coupling_eV": 0.35, "r²SCAN_gap_with_the_coupling_eV": 0.34, "valence_top_at": "Γ", "conduction_bottom_at": "near k = (0.01, 0, 0.12)", "valence_spin_splitting_meV": 0, "valence_spin_splitting_coefficient_α_eV_Å": 0.2, "conduction_spin_splitting_meV": 1}, "structure": {"cell": {"a": 6.812, "c": 8.878}, "sites": [["Ag", "8d", 0.4434, 0.25, 0.125], ["Si", "4a", 0, 0, 0], ["As", "8d", 0.8255, 0.25, 0.125]], "relaxed_in": "r²SCAN", "starting_structure": "a guess, made by putting other elements into another crystal's structure, and relaxing or resizing it with learned potentials"}, "ground_state": {"method": "r²SCAN", "program": "dft", "energy_above_hull_meV_per_atom": 56, "magnetic_order": "none"}, "notes_on_the_results": {"notes": ["Without the coupling, neither edge is a threefold level that lies clear of the other bands, so no split-off energy is given.", "Spins at the valence edge: the band's two branches lie within 1 meV of each other. Near Γ they part by 2αk, with a linear coefficient α of 0.20 eV Å across [0 0 1] and next to nothing along it. The spins turn the opposite way to k as k goes round the point, in Dresselhaus's pattern. Their component along any one axis makes up at most 50% of their squared length, with each direction of k weighted by its splitting squared. Rashba's pattern makes up 0% of the spins' squared length, with the same weights.", "Spins at the conduction edge: the band's two branches lie within 1 meV of each other. The edge lies 0.085 Å⁻¹ from Γ, where time reversal makes them meet, and 22 meV lower than the band there. That is more than the splitting, so the edge has been moved by something else, and no linear coefficient describes it. Close to Γ the band's branches part by 2αk, with α of 0.07 eV Å across [0 0 1] and next to nothing along it, which doesn't count as the edge's.", "The remaining notes are on the crystal's structure and ground state.", "In r²SCAN, a gap as narrow as this crystal's is often half the real one, or less."]}, "run_times": {"this_property": ["r²SCAN+SOC single point with band energies (10 atoms, 75 k-points, with a search for the band edges over many further k-points): 37 s on 16 vCPUs (AMD EPYC)."]}}